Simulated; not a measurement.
{"formula": "CrRh3Pt12", "space_group": "P4/mmm", "property": "relaxed structure and formation energy", "method": {"name": "r²SCAN", "program": "dft", "known_error": "On magnetic metals in our tests, it missed measured formation enthalpies by 0.08 eV per atom and volumes by 2% on average. Its competing phases and elements may have used any of our builds. Put on one zero, their energies agreed within 0.13 meV per atom in nine of ten, but about one magnetic run in fifty ended in another state."}, "notes": ["A learned potential took the relaxation's first steps, and DFT finished it. No distortion of lower symmetry was looked for, except any that an order of spins or orbitals brings, so the crystal may be unstable against one.", "The hull is built from a list of measured and predicted phases of these elements, in the same method. Most of those were relaxed by a learned potential and then loosely by DFT, which in a few left the potential's cell as it was.", "In our tests the cohesive energies of 22 transition metals missed by 0.4 eV per atom on average, and a compound carries its elements' errors in proportion.", "The states at the Fermi level are averaged over about 0.1 eV.", "A label such as Rh1 counts that element's sites, in the structure's order.", "The formation energy is relative to antiferromagnetic bcc Cr, fcc Rh and fcc Pt.", "Our list of phases has no other structure of this formula, so none was compared.", "r²SCAN puts the magnetic metals Cr, Fe and Co too low in energy beside many of their compounds, so one that has been made can seem unstable, most of all where that element is among its competing phases. In our tests, the formation energies of CoSb, Co₂P, Zr₂Co, HfCo₂, FeGe, FeSi and Cr₃Si lay about 0.1 to 0.2 eV per atom above measured ones, but those of Pt's alloys with Cr or Fe (CrPt₃, FePt, FePt₃ and Fe₃Pt) lay about as far below.", "The calculation leaves out spin–orbit coupling, which is strong on Rh, and can change or remove the moments, and with them the order and any gap.", "r²SCAN can give a metal moments that are too large, or that the real one lacks, and can choose the wrong order."], "values": {"formation_energy_eV_per_atom": -0.097, "energy_above_hull_meV_per_atom": 11, "cohesive_energy_eV_per_atom": 5.6, "band_gap_eV": 0.0, "states_at_fermi_level_per_eV_per_atom": 1.33, "unenhanced_sommerfeld_coefficient_mJ_per_K2_per_mol_of_atoms": 3.13, "density_g_per_cm3": 18.8, "volume_Å3_per_atom": 14.91, "magnetic_order": "ferrimagnetic", "kind_of_order_is_decided_in_this_method": true, "net_moment_μB_per_formula_unit": 2.31, "dimensions_of_bonding": 3, "is_polar": false, "nearest_neighbours_Å": {"Cr–Pt": 2.75, "Pt–Pt": 2.75, "Rh–Pt": 2.76}, "neighbours": {"Cr": "12 Pt (8 at 2.75 and 4 at 2.76 Å) [cuboctahedron]", "Rh1 and Rh2": "12 Pt at 2.76 to 2.79 Å [cuboctahedron]", "Pt1": "8 Pt at 2.75 Å and 4 Cr at 2.76 Å [cuboctahedron]", "Pt2, Pt3 and Pt5": "4 Rh at 2.76 Å and 8 Pt at 2.76 to 2.78 Å [cuboctahedron]", "Pt4": "2 Cr at 2.75 Å, 8 Pt (2 at 2.75, 4 at 2.76 and 2 at 2.77 Å) and 2 Rh at 2.79 Å [cuboctahedron]"}, "shortest_distances_of_other_pairs_Å": {"Cr–Cr": 3.9, "Rh–Rh": 3.9, "Cr–Rh": 3.93}, "lowest_mixture_of_other_formulas": [{"formula": "CrPt8", "space_group": "I4/mmm", "share_of_atoms": 0.562, "formation_energy_eV_per_atom": -0.17, "structure_is_by_analogy": true}, {"formula": "RhPt", "space_group": "I4_1/amd", "share_of_atoms": 0.25, "formation_energy_eV_per_atom": -0.029, "structure_is_from": "Alexandria"}, {"formula": "RhPt2", "space_group": "Immm", "share_of_atoms": 0.188, "formation_energy_eV_per_atom": -0.028, "structure_is_from": "Alexandria"}], "energy_above_that_mixture_meV_per_atom": 11}, "structure": {"cell": {"a": 3.901, "c": 15.679}, "sites": [["Cr", "1a", 0, 0, 0], ["Rh", "1b", 0, 0, 0.5], ["Rh", "2g", 0, 0, 0.2509], ["Pt", "1c", 0.5, 0.5, 0], ["Pt", "1d", 0.5, 0.5, 0.5], ["Pt", "2h", 0.5, 0.5, 0.2491], ["Pt", "4i", 0, 0.5, 0.1237], ["Pt", "4i", 0, 0.5, 0.3751]], "relaxed_in": "r²SCAN", "before_relaxation": {"source": "a calculated one from the Alexandria database", "space_group": "P4/mmm", "cell": {"a": 3.926, "c": 15.802}, "sites": [["Cr", "1a", 0, 0, 0], ["Rh", "1b", 0, 0, 0.5], ["Rh", "2g", 0, 0, 0.2508], ["Pt", "1c", 0.5, 0.5, 0], ["Pt", "1d", 0.5, 0.5, 0.5], ["Pt", "2h", 0.5, 0.5, 0.2479], ["Pt", "4i", 0, 0.5, 0.1221], ["Pt", "4i", 0, 0.5, 0.3748]]}}, "notes_on_the_results": {"notes": ["Its bands and formation energy have no values with spin–orbit coupling, since the further runs for that didn't find the crystal's magnetic state again. Those runs have no gap, with the coupling or without it."]}, "run_times": {"relaxation_and_ground_state": ["The learned potential PET-OMat, first guess at the structure, which DFT may not use (16 atoms): 8 s on 4 vCPUs (AMD EPYC).", "r²SCAN single point, 3 runs (16 atoms, spin-polarised): from 29 s (32 k-points) to 57 s (196 k-points, light settings) on 4 vCPUs (Intel Xeon), summing to 2.3 min.", "r²SCAN single point, 8 runs (spin-polarised): from 13 s (16 atoms, 392 k-points, light settings) to 3.4 min (64 atoms, 98 k-points, light settings) on 16 vCPUs, summing to 6.7 min.", "r²SCAN relaxation (16 atoms, 196 k-points, spin-polarised, 6 steps): 11 min on 16 vCPUs (Intel Xeon).", "r²SCAN relaxation (32 atoms, 100 k-points, spin-polarised, 5 steps): 32 min on 32 vCPUs (Intel Xeon).", "r²SCAN single point, with its SCF unconverged (16 atoms, 196 k-points, spin-polarised, light settings): 8.2 min on 4 vCPUs (Intel Xeon).", "r²SCAN single point, with its SCF unconverged, 2 runs (32 atoms, 128 k-points, spin-polarised, light settings): 8.5 to 11 min each on 16 vCPUs (Intel Xeon).", "r²SCAN single point, 2 runs (spin-polarised, light settings): 4.1 min (16 atoms, 196 k-points) and 28 min (32 atoms, 128 k-points) on 16 vCPUs.", "r²SCAN single point, 3 runs (32 atoms, spin-polarised): from 20 min to 24 min (both of those: 324 k-points) on 32 vCPUs (Intel Xeon), summing to 68 min.", "r²SCAN relaxation (32 atoms, 100 k-points, spin-polarised, 4 steps): 30 s on 16 vCPUs (AMD EPYC).", "r²SCAN single point with band energies (16 atoms, 864 k-points, bands at 111 k-points, spin-polarised): 90 s on 16 vCPUs (Intel Xeon).", "r²SCAN single point with density of states (16 atoms, 98 k-points, 784-point k-mesh for the density of states, spin-polarised): 16 s on 16 vCPUs (AMD EPYC).", "r²SCAN+SOC single point with density of states (16 atoms, 98 k-points, 784-point k-mesh for the density of states): 2.6 min on 16 vCPUs (Intel Xeon).", "Together these used 74 vCPU-hours."]}}